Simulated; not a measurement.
{"formula": "BiO(IO3)", "space_group": "Pca2_1", "property": "infrared spectrum", "method": {"name": "r²SCAN+rVV10, from the harmonic vibrations at Γ and the Born charges, with the response to a field in r²SCAN", "program": "dft", "known_error": "In our tests of r²SCAN on 200 measured infrared and Raman lines of 41 crystals, half of the frequencies were within 1.6% and nine in ten within 7%, soft ones worst, but no intensity was compared with a measurement."}, "notes": ["By symmetry, the optical modes are 18A2, seen in Raman spectra alone; and 17A1 + 17B1 + 17B2, seen in both Raman and infrared spectra.", "Only a few kinds of bond are examined in naming a mode's motion, so it may also stretch others.", "The lines are at their harmonic, transverse frequencies. Stability away from Γ wasn't calculated. Intensities are areas, averaged over directions and for a mole of the formula as it's written. A relative one has the largest as 100, and is null where symmetry forbids the line. Brackets give the direction of the field that is absorbed. Only the main shares of the kinetic energy are given.", "r²SCAN can greatly overstate the polar distortion of a salt of Pb or Bi, and the frequencies and the static permittivity may then be well off.", "The values leave out spin–orbit coupling.", "The remaining notes are on the crystal's structure and ground state.", "Without spin–orbit coupling, a wide gap in r²SCAN+rVV10 of an oxide of Bi is typically within about 10% of the measured edge of absorption.", "With spin–orbit coupling a gap in r²SCAN+rVV10 is usually too narrow, so it needn't be nearer the real one than the gap without."], "values": {"infrared_active_lines": 51, "strongest_line_cm-1": 624, "its_intensity_km_per_mol": 1139, "total_intensity_km_per_mol": 6108, "highest_polar_longitudinal_frequency_cm-1": 776, "lines": [{"frequency_cm-1": 48, "symmetry": "A1 (∥ c)", "relative_intensity": 6, "raman_active": true, "kinetic_energy": "I 40%, Bi 40%, O 20%"}, {"frequency_cm-1": 60, "symmetry": "B1 (∥ a)", "relative_intensity": 4, "raman_active": true, "kinetic_energy": "I 41%, Bi 41%, O 17%", "motion": "shifts IO₃ groups"}, {"frequency_cm-1": 61, "symmetry": "B2 (∥ b)", "relative_intensity": 0, "raman_active": true, "kinetic_energy": "I 56%, O 39%", "motion": "shifts IO₃ groups"}, {"frequency_cm-1": 62, "symmetry": "A2", "relative_intensity": null, "raman_active": true, "kinetic_energy": "Bi 63%, I 25%"}, {"frequency_cm-1": 67, "symmetry": "B2 (∥ b)", "relative_intensity": 0, "raman_active": true, "kinetic_energy": "Bi 91%"}, {"frequency_cm-1": 70, "symmetry": "A2", "relative_intensity": null, "raman_active": true, "kinetic_energy": "Bi 51%, I 36%"}, {"frequency_cm-1": 73, "symmetry": "A1 (∥ c)", "relative_intensity": 2, "raman_active": true, "kinetic_energy": "Bi 72%, O 20%"}, {"frequency_cm-1": 81, "symmetry": "A1 (∥ c)", "relative_intensity": 1, "raman_active": true, "kinetic_energy": "O 65%, I 22%"}, {"frequency_cm-1": 82, "symmetry": "A2", "relative_intensity": null, "raman_active": true, "kinetic_energy": "Bi 79%"}, {"frequency_cm-1": 85, "symmetry": "B1 (∥ a)", "relative_intensity": 2, "raman_active": true, "kinetic_energy": "Bi 95%"}, {"frequency_cm-1": 91, "symmetry": "B2 (∥ b)", "relative_intensity": 9, "raman_active": true, "kinetic_energy": "Bi 40%, I 30%, O 30%"}, {"frequency_cm-1": 94, "symmetry": "A2", "relative_intensity": null, "raman_active": true, "kinetic_energy": "Bi 97%"}, {"frequency_cm-1": 109, "symmetry": "A1 (∥ c)", "relative_intensity": 0, "raman_active": true, "kinetic_energy": "I 40%, Bi 35%, O 26%", "motion": "shifts IO₃ groups"}, {"frequency_cm-1": 118, "symmetry": "B2 (∥ b)", "relative_intensity": 0, "raman_active": true, "kinetic_energy": "O 84%, I 15%", "motion": "turns IO₃ groups"}, {"frequency_cm-1": 127, "symmetry": "B1 (∥ a)", "relative_intensity": 4, "raman_active": true, "kinetic_energy": "O 65%, I 32%"}, {"frequency_cm-1": 130, "symmetry": "A2", "relative_intensity": null, "raman_active": true, "kinetic_energy": "O 49%, I 45%", "motion": "shifts IO₃ groups"}, {"frequency_cm-1": 137, "symmetry": "A1 (∥ c)", "relative_intensity": 0, "raman_active": true, "kinetic_energy": "O 60%, Bi 21%, I 19%"}, {"frequency_cm-1": 137, "symmetry": "A2", "relative_intensity": null, "raman_active": true, "kinetic_energy": "I 63%, O 37%", "motion": "shifts IO₃ groups"}, {"frequency_cm-1": 146, "symmetry": "B1 (∥ a)", "relative_intensity": 0, "raman_active": true, "kinetic_energy": "I 59%, O 32%", "motion": "shifts IO₃ groups"}, {"frequency_cm-1": 152, "symmetry": "B2 (∥ b)", "relative_intensity": 0, "raman_active": true, "kinetic_energy": "Bi 68%, I 18%"}, {"frequency_cm-1": 159, "symmetry": "B1 (∥ a)", "relative_intensity": 0, "raman_active": true, "kinetic_energy": "Bi 79%"}, {"frequency_cm-1": 159, "symmetry": "A1 (∥ c)", "relative_intensity": 0, "raman_active": true, "kinetic_energy": "Bi 35%, I 34%, O 31%"}, {"frequency_cm-1": 177, "symmetry": "B2 (∥ b)", "relative_intensity": 1, "raman_active": true, "kinetic_energy": "O 46%, Bi 31%, I 23%"}, {"frequency_cm-1": 178, "symmetry": "A1 (∥ c)", "relative_intensity": 8, "raman_active": true, "kinetic_energy": "O 62%, I 34%", "motion": "turns IO₃ groups"}, {"frequency_cm-1": 184, "symmetry": "B1 (∥ a)", "relative_intensity": 2, "raman_active": true, "kinetic_energy": "O 57%, I 42%", "motion": "turns IO₃ groups"}, {"frequency_cm-1": 186, "symmetry": "A2", "relative_intensity": null, "raman_active": true, "kinetic_energy": "O 54%, I 45%", "motion": "turns IO₃ groups"}, {"frequency_cm-1": 191, "symmetry": "B1 (∥ a)", "relative_intensity": 0, "raman_active": true, "kinetic_energy": "O 72%, I 15%", "motion": "turns IO₃ groups"}, {"frequency_cm-1": 197, "symmetry": "B2 (∥ b)", "relative_intensity": 0, "raman_active": true, "kinetic_energy": "O 55%, I 43%", "motion": "turns IO₃ groups"}, {"frequency_cm-1": 198, "symmetry": "A2", "relative_intensity": null, "raman_active": true, "kinetic_energy": "O 90%", "motion": "turns IO₃ groups"}, {"frequency_cm-1": 209, "symmetry": "A1 (∥ c)", "relative_intensity": 24, "raman_active": true, "kinetic_energy": "O 73%, Bi 23%", "motion": "stretches Bi–O"}, {"frequency_cm-1": 234, "symmetry": "B1 (∥ a)", "relative_intensity": 71, "raman_active": true, "kinetic_energy": "O 84%", "motion": "stretches Bi–O"}, {"frequency_cm-1": 245, "symmetry": "A1 (∥ c)", "relative_intensity": 35, "raman_active": true, "kinetic_energy": "O 87%", "motion": "turns IO₃ groups"}, {"frequency_cm-1": 246, "symmetry": "A2", "relative_intensity": null, "raman_active": true, "kinetic_energy": "O 83%, I 17%", "motion": "turns IO₃ groups"}, {"frequency_cm-1": 247, "symmetry": "B2 (∥ b)", "relative_intensity": 3, "raman_active": true, "kinetic_energy": "O 90%", "motion": "stretches Bi–O"}, {"frequency_cm-1": 250, "symmetry": "B2 (∥ b)", "relative_intensity": 2, "raman_active": true, "kinetic_energy": "O 86%"}, {"frequency_cm-1": 251, "symmetry": "B1 (∥ a)", "relative_intensity": 4, "raman_active": true, "kinetic_energy": "O 88%"}, {"frequency_cm-1": 258, "symmetry": "A1 (∥ c)", "relative_intensity": 9, "raman_active": true, "kinetic_energy": "O 91%", "motion": "bends IO₃ groups"}, {"frequency_cm-1": 281, "symmetry": "A2", "relative_intensity": null, "raman_active": true, "kinetic_energy": "O 98%", "motion": "stretches Bi–O"}, {"frequency_cm-1": 294, "symmetry": "B2 (∥ b)", "relative_intensity": 6, "raman_active": true, "kinetic_energy": "O 94%", "motion": "turns IO₃ groups"}, {"frequency_cm-1": 297, "symmetry": "A1 (∥ c)", "relative_intensity": 16, "raman_active": true, "kinetic_energy": "O 97%", "motion": "stretches Bi–O"}, {"frequency_cm-1": 315, "symmetry": "A2", "relative_intensity": null, "raman_active": true, "kinetic_energy": "O 95%", "motion": "bends IO₃ groups"}, {"frequency_cm-1": 323, "symmetry": "B1 (∥ a)", "relative_intensity": 3, "raman_active": true, "kinetic_energy": "O 95%", "motion": "bends IO₃ groups"}, {"frequency_cm-1": 327, "symmetry": "A1 (∥ c)", "relative_intensity": 8, "raman_active": true, "kinetic_energy": "O 98%", "motion": "stretches Bi–O"}, {"frequency_cm-1": 356, "symmetry": "A2", "relative_intensity": null, "raman_active": true, "kinetic_energy": "O 99%", "motion": "bends IO₃ groups"}, {"frequency_cm-1": 356, "symmetry": "B1 (∥ a)", "relative_intensity": 2, "raman_active": true, "kinetic_energy": "O 96%", "motion": "bends IO₃ groups"}, {"frequency_cm-1": 374, "symmetry": "B2 (∥ b)", "relative_intensity": 8, "raman_active": true, "kinetic_energy": "O 88%", "motion": "bends IO₃ groups"}, {"frequency_cm-1": 375, "symmetry": "A1 (∥ c)", "relative_intensity": 2, "raman_active": true, "kinetic_energy": "O 94%", "motion": "bends IO₃ groups"}, {"frequency_cm-1": 376, "symmetry": "B2 (∥ b)", "relative_intensity": 19, "raman_active": true, "kinetic_energy": "O 90%", "motion": "bends IO₃ groups"}, {"frequency_cm-1": 390, "symmetry": "B1 (∥ a)", "relative_intensity": 6, "raman_active": true, "kinetic_energy": "O 99%", "motion": "stretches Bi–O"}, {"frequency_cm-1": 397, "symmetry": "A2", "relative_intensity": null, "raman_active": true, "kinetic_energy": "O 97%", "motion": "stretches Bi–O"}, {"frequency_cm-1": 401, "symmetry": "A1 (∥ c)", "relative_intensity": 7, "raman_active": true, "kinetic_energy": "O 91%", "motion": "bends IO₃ groups"}, {"frequency_cm-1": 404, "symmetry": "B2 (∥ b)", "relative_intensity": 6, "raman_active": true, "kinetic_energy": "O 99%", "motion": "stretches Bi–O"}, {"frequency_cm-1": 411, "symmetry": "A2", "relative_intensity": null, "raman_active": true, "kinetic_energy": "O 93%", "motion": "bends IO₃ groups"}, {"frequency_cm-1": 415, "symmetry": "B1 (∥ a)", "relative_intensity": 1, "raman_active": true, "kinetic_energy": "O 93%", "motion": "bends IO₃ groups"}, {"frequency_cm-1": 476, "symmetry": "B2 (∥ b)", "relative_intensity": 31, "raman_active": true, "kinetic_energy": "O 96%", "motion": "stretches Bi–O"}, {"frequency_cm-1": 488, "symmetry": "B1 (∥ a)", "relative_intensity": 0, "raman_active": true, "kinetic_energy": "O 98%", "motion": "stretches Bi–O"}, {"frequency_cm-1": 499, "symmetry": "A2", "relative_intensity": null, "raman_active": true, "kinetic_energy": "O 99%", "motion": "stretches Bi–O"}, {"frequency_cm-1": 624, "symmetry": "B1 (∥ a)", "relative_intensity": 100, "raman_active": true, "kinetic_energy": "O 90%", "motion": "stretches I–O antisymmetrically"}, {"frequency_cm-1": 630, "symmetry": "A2", "relative_intensity": null, "raman_active": true, "kinetic_energy": "O 90%", "motion": "stretches I–O antisymmetrically"}, {"frequency_cm-1": 649, "symmetry": "B2 (∥ b)", "relative_intensity": 13, "raman_active": true, "kinetic_energy": "O 90%", "motion": "stretches I–O"}, {"frequency_cm-1": 653, "symmetry": "A1 (∥ c)", "relative_intensity": 72, "raman_active": true, "kinetic_energy": "O 91%", "motion": "stretches I–O"}, {"frequency_cm-1": 679, "symmetry": "A2", "relative_intensity": null, "raman_active": true, "kinetic_energy": "O 90%", "motion": "stretches I–O antisymmetrically"}, {"frequency_cm-1": 691, "symmetry": "A1 (∥ c)", "relative_intensity": 4, "raman_active": true, "kinetic_energy": "O 89%", "motion": "stretches I–O antisymmetrically"}, {"frequency_cm-1": 694, "symmetry": "B1 (∥ a)", "relative_intensity": 0, "raman_active": true, "kinetic_energy": "O 88%", "motion": "stretches I–O antisymmetrically"}, {"frequency_cm-1": 715, "symmetry": "B2 (∥ b)", "relative_intensity": 21, "raman_active": true, "kinetic_energy": "O 86%", "motion": "stretches I–O antisymmetrically"}, {"frequency_cm-1": 727, "symmetry": "B2 (∥ b)", "relative_intensity": 19, "raman_active": true, "kinetic_energy": "O 93%", "motion": "stretches I–O"}, {"frequency_cm-1": 766, "symmetry": "B1 (∥ a)", "relative_intensity": 1, "raman_active": true, "kinetic_energy": "O 93%", "motion": "stretches I–O symmetrically"}, {"frequency_cm-1": 772, "symmetry": "A1 (∥ c)", "relative_intensity": 0, "raman_active": true, "kinetic_energy": "O 89%", "motion": "stretches I–O"}, {"frequency_cm-1": 779, "symmetry": "A2", "relative_intensity": null, "raman_active": true, "kinetic_energy": "O 93%", "motion": "stretches I–O symmetrically"}]}, "structure": {"cell": {"a": 5.621, "b": 11.016, "c": 5.702}, "sites": [["Bi", "4a", 0.016, 0.1102, 0], ["I", "4a", 0.0021, 0.368, 0.4776], ["O", "4a", 0.1177, 0.2189, 0.3859], ["O", "4a", 0.1531, 0.7017, 0.227], ["O", "4a", 0.2398, 0.001, 0.7359], ["O", "4a", 0.2418, 0.4315, 0.1342]], "relaxed_in": "r²SCAN+rVV10", "starting_structure": "a measured one from the Crystallography Open Database"}, "ground_state": {"method": "r²SCAN+rVV10", "program": "dft", "energy_above_hull_meV_per_atom": 0, "magnetic_order": "none"}, "notes_on_the_results": {"notes": ["The Born charges, as means over directions and each element's atoms, are 4.69 for Bi, 4.97 for I and −2.41 for O. A line's dipole needn't follow from the mean Born charges, since their principal values run from 3.50 to 5.95 for I and from −4.03 to −1.05 for O."]}, "run_times": {"this_property": ["r²SCAN+rVV10 finite-difference Γ-point phonons with their ground state (24 atoms, 24 k-points): 3.6 min on 16 vCPUs (Intel Xeon).", "r²SCAN DFPT permittivity and Born charges with their ground state (24 atoms, 24 k-points, further k-points of its own for the field's response): 59 s on 16 vCPUs (Intel Xeon).", "Together these used 74 vCPU-minutes."]}}